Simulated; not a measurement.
{"formula": "La2NiPd3Sb4", "space_group": "P-4m2", "property": "plasma frequency and Fermi velocity", "method": {"name": "r²SCAN", "program": "The DFT code and BoltzTraP2 26.3.1", "known_error": "In our tests on 28 metals, its plasma frequencies missed the measured ones by 13% in the median and were mostly too high, most of all in the magnets Fe and FeSn, at 1.7 and 2.6 times the measured."}, "notes": ["BoltzTraP2 interpolated the bands from 3915 irreducible k-points. The sums over the Fermi surface are at 300 K, without spin–orbit coupling. The plasma frequency is Drude's, unscreened. All electrons are taken to have one mean free path λ, which isn't calculated. Correlations that make electrons heavier are left out."], "structure": {"cell": {"a": 4.625, "c": 10.489}, "sites": [["La", "2g", 0, 0.5, 0.2364], ["Ni", "1a", 0, 0, 0], ["Pd", "1b", 0.5, 0.5, 0], ["Pd", "2g", 0, 0.5, 0.6298], ["Sb", "1c", 0.5, 0.5, 0.5], ["Sb", "1d", 0, 0, 0.5], ["Sb", "2g", 0, 0.5, 0.8789]], "relaxed_in": "r²SCAN", "starting_structure": "a calculated one from the Alexandria database"}, "values": {"plasma_frequency_eV": 3.68, "rms_fermi_velocity_1e5_m_per_s": 5.55, "resistivity_times_mean_free_path_1e-16_ohm_m2": 21.4, "lowest_plasma_frequency_eV": 2.82, "highest_plasma_frequency_eV": 4.04, "resistivity_times_mean_free_path_along_best_axis_1e-16_ohm_m2": 17.7, "resistivity_times_mean_free_path_along_worst_axis_1e-16_ohm_m2": 36.9}, "ground_state": {"method": "r²SCAN", "program": "dft", "energy_above_hull_meV_per_atom": 42, "magnetic_order": "none"}, "notes_on_the_results": {"notes": ["The plasma frequency is 4.04 eV in the ab plane and 2.82 along c, with a root mean square of 3.68. On their own k-mesh, these sums have 0.38 states per eV and atom at the Fermi level.", "The resistivity times λ is 17.7 × 10⁻¹⁶ Ω m² in the ab plane and 36.9 along c, with a harmonic mean of 21.4."]}, "run_times": {"this_property": ["r²SCAN single point with band energies (10 atoms, 196 k-points, bands at 40 k-points): 32 s on 4 vCPUs (AMD EPYC).", "r²SCAN single point with band energies, 13 runs (10 atoms, 196 k-points): from 17 s (bands at 228 k-points) to 76 s (bands at 1,305 k-points) on 16 vCPUs (AMD EPYC), summing to 9.0 min.", "BoltzTraP2, band interpolation and Boltzmann transport, 5 runs (10 atoms): from 3 s (6 bands, 40 irreducible k-points) to 19 s (7 bands, 1,470 irreducible k-points) on 4 vCPUs (AMD EPYC), summing to 35 s.", "BoltzTraP2, band interpolation and Boltzmann transport (10 atoms, 7 bands, 3,915 irreducible k-points): 2.4 min on 32 vCPUs (AMD EPYC).", "Together these used 3.7 vCPU-hours."]}}